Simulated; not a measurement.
{"formula": "Ca2AgWO6", "space_group": "P2_1/c", "property": "lattice thermal conductivity", "of": {"temperature_K": 300}, "method": {"name": "harmonic phonons by finite displacements in r²SCAN", "program": "Our DFT code for the forces and phonopy 4.13 for the interpolation, with our own scripts for the force constants and sums", "known_error": "In our tests of r²SCAN, 11 of 136 crystals with a measured structure had an imaginary mode, and in 7 crystals whose lowest mode was at 20i to 73i cm⁻¹, VASP's lay within 9 cm⁻¹ of it."}, "notes": ["Wavevectors q are in the reciprocal axes of the conventional cell.", "The values leave out spin–orbit coupling.", "The remaining notes are on the crystal's structure and ground state.", "r²SCAN can choose the wrong magnetic order, or give one to a crystal that really has none."], "caution": "Some of these results are doubtful; see the notes after them.", "values": {"conductivity_W_per_m_K": null}, "structure": {"cell": {"a": 5.573, "b": 5.919, "c": 9.352, "beta": 125.61}, "sites": [["Ag", "2a", 0, 0, 0], ["Ca", "4e", 0.2324, 0.0663, 0.7465], ["W", "2d", 0.5, 0, 0.5], ["O", "4e", 0.1633, 0.1629, 0.4503], ["O", "4e", 0.2802, 0.7258, 0.4327], ["O", "4e", 0.3761, 0.0532, 0.2604]], "relaxed_in": "r²SCAN", "starting_structure": "a calculated one from the Materials Project"}, "ground_state": {"method": "r²SCAN", "program": "our DFT code", "energy_above_hull_meV_per_atom": 77, "magnetic_order": "antiferromagnetic"}, "notes_on_the_results": {"notes": ["No conductivity was calculated, since the Boltzmann equation needs every phonon to be real.", "There are imaginary modes at 4 of the 8 wavevectors that were calculated. The lowest calculated mode is 176i cm⁻¹ at q = (1/2, 0, 0). It has 93% of its kinetic energy on O. O moves furthest. So the crystal would distort at 0 K, unless zero-point motion prevents it. Heat can make such a structure stable, which harmonic phonons can't show.", "The remaining notes are on the crystal's structure and ground state.", "Learned potentials relaxed some other structures of this formula and put them higher, and DFT didn't calculate them, so one may still be lower.", "Without a U, the gap in r²SCAN of a compound with moments on an open d shell can be several times too narrow."]}, "run_times": {"this_property": ["Our DFT code, r²SCAN single point, 146 runs (spin-polarised): from 52 s (40 atoms, 128 k-points) to 13 min (80 atoms, 4×4×4 k-mesh) on 16 vCPUs, summing to 10 h.", "Our DFT code, PBEsol+U single point, 2 runs (40 atoms, 16 k-points, spin-polarised): 42 to 47 s each on 4 vCPUs (Intel Xeon).", "Our DFT code, PBEsol+U single point, 2 runs (40 atoms, spin-polarised): 26 s (80 k-points) and 27 s (96 k-points) on 16 vCPUs.", "Our DFT code, PBEsol+U search for the lowest filling of the orbitals (40 atoms, 9 k-points, spin-polarised, light settings): 23 s on 4 vCPUs (Intel Xeon).", "Our DFT code, PBEsol+U relaxation (40 atoms, 36 k-points, spin-polarised, 7 steps): 69 s on 16 vCPUs (Intel Xeon).", "Our DFT code, PBEsol+U single point with band energies, 3 runs (40 atoms, 80 k-points, spin-polarised): from 22 s (bands at 9 k-points) to 2.3 min (bands at 98 k-points) on 16 vCPUs, summing to 3.6 min.", "Our DFT code, PBEsol+U DFPT permittivity and Born charges with their ground state (40 atoms, 80 k-points, spin-polarised): 80 min on 32 vCPUs (Intel Xeon).", "phonopy, phonon spectrum and thermal properties from given force constants (20 atoms): 7 s on 4 vCPUs (AMD EPYC).", "phonopy, phonon density of states from given force constants (20 atoms): 4 s on 4 vCPUs (AMD EPYC).", "Together these used 211 vCPU-hours."]}}